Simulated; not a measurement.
{"material": "amorphous Zr₅₁Si₄₉ oxide", "nominal_atomic_percent": {"O": 66.67, "Si": 16.33, "Zr": 17.0}, "how_its_cells_were_made": "The learned potential PET-MAD-S 1.6 cooled 6 melts of about 100 atoms (starting temperature 3800 to 4300 K) at 84 to 94 K/ps, with its pressure corrected to DFT's, to 45% of their starting temperature, and then to 300 K in a few ps. VASP, in r²SCAN+rVV10 without spin, then relaxed each glass's atoms and volume at 0 K. Springs kept the hot anions from pairing. So fast a quench leaves more disorder than a real glass has, and the composition may really crystallise or unmix.", "cell": "Number 6 of 6. One cell's values scatter about the glass's.", "atoms_in_the_cell": {"O": 68, "Si": 17, "Zr": 17}, "structure": {"method": "A learned potential's quench, last relaxed in r²SCAN+rVV10 by our DFT code.", "cubic_cell_side_angstrom": 11.191, "positions_angstrom": {"O": [[9.54, 8.05, 3.73], [3.47, 5.17, 8.4], [0.04, 7.52, 5.65], [7.1, 2.41, 9.6], [11.01, 10.95, 7.3], [7.11, 6.97, 3.27], [4.71, 9.02, 11.15], [3.52, 7.74, 7.25], [4.36, 9.86, 8.66], [9.23, 6.83, 10.72], [7.91, 0.24, 1.97], [2.62, 3.55, 10.39], [2.36, 8.94, 1.09], [0.58, 3.74, 4.1], [4.55, 2.83, 8.76], [4.68, 6.72, 4.63], [9.12, 4.25, 8.7], [9.04, 2.26, 6.81], [7.27, 9.43, 3.66], [11.11, 7.85, 1.06], [8.36, 4.89, 5.52], [10.71, 1.43, 2.23], [8.65, 1.76, 4.19], [6.76, 7.43, 5.95], [2.15, 2.87, 7.84], [9.66, 3.37, 0.14], [5.21, 3.36, 0.06], [1.0, 8.43, 3.37], [6.99, 2.64, 1.82], [11.17, 1.86, 5.47], [0.72, 4.35, 1.44], [5.56, 4.68, 2.55], [5.1, 10.72, 3.52], [4.5, 9.68, 5.87], [2.46, 4.92, 5.81], [10.11, 6.39, 7.81], [0.29, 10.36, 1.7], [2.28, 10.11, 7.19], [2.43, 5.29, 3.09], [9.06, 8.5, 6.85], [1.39, 1.6, 0.33], [5.44, 4.47, 6.04], [3.76, 6.66, 0.83], [10.93, 1.89, 9.51], [6.19, 4.82, 9.12], [3.27, 2.01, 5.51], [9.74, 9.55, 10.76], [7.7, 11.01, 5.69], [7.44, 7.13, 8.54], [10.98, 4.2, 6.69], [6.45, 10.58, 10.21], [5.69, 1.82, 4.59], [11.12, 6.08, 3.39], [1.79, 0.37, 3.47], [0.42, 4.76, 9.27], [1.09, 10.48, 9.59], [6.73, 9.47, 7.54], [8.41, 0.2, 8.13], [7.2, 4.99, 0.42], [8.44, 8.54, 1.41], [4.06, 0.36, 10.71], [9.28, 3.99, 3.06], [4.42, 8.25, 2.58], [9.12, 0.83, 10.83], [0.32, 8.52, 8.04], [10.47, 10.77, 4.21], [3.78, 2.05, 2.23], [5.92, 0.9, 7.27]], "Si": [[5.83, 3.37, 9.67], [3.08, 3.7, 8.84], [7.12, 11.01, 7.24], [7.52, 8.09, 7.27], [10.53, 4.87, 8.08], [10.49, 7.76, 7.08], [4.87, 10.27, 10.12], [3.82, 8.25, 1.03], [8.13, 8.2, 3.02], [0.88, 4.83, 2.96], [3.7, 9.33, 7.26], [0.93, 8.86, 1.81], [0.21, 0.22, 3.06], [11.03, 7.51, 4.06], [6.29, 3.96, 1.25], [9.7, 8.1, 0.33], [0.9, 10.04, 8.03]], "Zr": [[3.36, 1.98, 0.33], [9.79, 0.48, 5.96], [9.71, 3.43, 4.95], [6.78, 5.65, 4.86], [8.0, 10.55, 0.22], [3.68, 0.92, 3.8], [1.48, 3.14, 5.97], [5.07, 2.44, 6.34], [7.93, 5.61, 9.78], [5.41, 8.76, 4.35], [4.12, 6.05, 2.71], [8.96, 2.06, 8.88], [7.11, 0.5, 3.8], [0.39, 3.52, 10.85], [9.03, 2.51, 1.85], [11.17, 0.31, 10.82], [3.86, 5.91, 6.61]]}}, "density": {"method": "The volume that VASP's r²SCAN+rVV10 gave after the learned potential's quench.", "known_error": "It was 4% from the measured density (root mean square) in 45 oxide glasses and dense films.", "g_per_cm3": 3.69}, "thermal_conductivity": {"method": "Calculated by the harmonic theory of Allen and Feldman, in r²SCAN+rVV10 without spin, by our plane-wave PAW DFT code. That relaxed the cell's atoms again at its volume, to 0.003 eV/Å, and found its force constants by perturbation theory, at 500 eV and Γ. They were interpolated to 4×4×4 wavevectors, with the long-ranged forces of the Born charges. A mode's diffusivity sums its couplings to the others by the heat flux, and we gave that sum's delta function a Gaussian's standard deviation of 1.3 meV, which is four spacings of the lower half of the modes. The modes have Bose–Einstein statistics, and the structure is frozen at every temperature. Anharmonicity, the long free paths of sound waves, any electrons' heat and a film's interfaces are left out.", "known_error": "It usually reads low, and it failed its check on films. For about 55 bulk oxide glasses at room temperature, it gave a median 0.8 of the measured value, and 0.65 to 1.1 for eight in ten. About a quarter of those were measured as diffusivities, which we multiplied by our own heat capacities. For 19 oxide and nitride films the median was 0.8 too, but that range was 0.5 to 1.6, and it predicted the changes between one laboratory's films no better than assuming none. In–Zn and In–Ga–Zn oxides read 0.45 to 0.75, and no oxide of Hf or Zr could be checked. Other temperatures are nearly unchecked, and the cold values can be much lower still, as Si₃N₄'s was at 100 K.", "cautions": ["Some of these results are doubtful; see the notes after them."], "at_300_k_w_per_m_k": 0.805, "along_x_y_and_z_at_300_k_w_per_m_k": [0.825, 0.761, 0.829], "by_temperature_w_per_m_k": {"100 K": 0.431, "150 K": 0.578, "200 K": 0.679, "250 K": 0.751, "300 K": 0.805, "400 K": 0.877, "500 K": 0.921, "600 K": 0.949}, "notes_on_the_results": {"cautions": ["In this cell, some interpolated modes away from Γ are imaginary, and are left out."]}}, "dielectric_response": {"method": "Perturbation theory in r²SCAN+rVV10 by our DFT code, on a shifted 2×2×2 mesh, with the ions' part from the harmonic modes at Γ. One soft mode can dominate that part in a cell.", "known_error": "These weren't themselves checked against measurements. In 356 oxide cells both constants were a median 2% above those of a method in VASP, whose static constant erred by about 25% against measured oxides. That one was 1.6 to 1.8 times too high for five of nine films with much La or Zr, and only 0.4 to 0.6 of the four highest measured constants, those of Nb₂O₅, SrTa₂O₆, LaLuO₃ and a bismuth borate.", "electronic_dielectric_constant": 3.22, "static_dielectric_constant": 10.5, "mean_born_charges_e": {"O": -2.07, "Si": 3.61, "Zr": 4.67}}, "run_times": ["r²SCAN+rVV10 relaxation, perturbation theory with a field and Allen–Feldman sums in our DFT code (102 atoms): 606 s on 16 vCPUs (AMD EPYC)."]}